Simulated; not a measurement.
{"film": "amorphous In–Ga–Zn oxide (In:Ga:Zn = 2:3:1)", "defect": "an oxygen vacancy", "method": "Plane-wave PAW DFT in VASP 6.6.1, with the potentials In_d, Ga_d_GW, Zn, O and H, at 450 eV, in a periodic amorphous cell of about 72 metal atoms, made self-consistent at the one k-point (¼, ¼, ¼). Each run begins with a rough one in PBEsol, which in a charged cell gives a BRMIX warning, as it starts from neutral atoms. Every run is a single point at a structure that r²SCAN relaxed in our DFT code, in a cell that a learned potential had quenched. A defect's structure is a minimum from a search about one site. It needn't be the lowest there, nor its charge the stable one. The cell has one defect for about 100 O, and a uniform background cancels any charge. Its O are matched to the perfect film's by the least movement, which also names any vacant site, and a distance from the defect is from the nearest of that site and its H. The O K edge is the absorption of X-rays by one O's 1s electron, in the dipole approximation, as the mean of three polarisations. The cell is made self-consistent, without spin, with a whole 1s electron or half of one taken from that O and from the cell, in the meta-GGA r²SCAN or LAK. With that density held, the empty levels are found at four special k-points. A line's energy is its level, plus the cost in total energy of the whole hole in the same functional, plus one constant for each method, which puts crystalline ZnO's highest peak at 537.6 eV, the median of seven published spectra, which span 1.1 eV. Lines are Gaussians, 1 eV wide at half height, and there are no vibrations or excitations of a second electron. Everything is for 528 to 548 eV. The edge is where the cross-section first reaches 0.25 Mb, the mean energy is weighted by it, and a peak is a maximum that stands out by 3% of the highest. An initial-state shift is the depth of r²SCAN's 1s level with no hole, less the mean in the perfect cell. For that, the levels of the half of the atoms that lie furthest from the defect are aligned with the perfect cell's. The O is the hydroxyl's, or at a vacancy the one within 4 Å whose level the vacancy changes most, up or down. It's compared with the O at the same site of the perfect film. A film's spectrum would be the mean over all its O. In, Ga and Zn count as bonded to O within 2.65, 2.35 and 2.5 Å, and to H within 2.45, 2.2 and 2.25, and H to O within 1.3.", "film's_making": "The film is modelled by 8 cubic, periodic and stoichiometric cells of 174 atoms, with no surface and no hydrogen of their own. A learned potential cooled each from a melt, at 10 K/ps from 1,900 to 700 K, at no pressure. r²SCAN relaxed the cells to zero pressure, though a cube keeps a shear stress of about 1 GPa, and aged them: it put a vacancy (neutral, and +2) or a proton at each O, or a hydride beside each metal atom, relaxed, undid that and relaxed again, and kept any form that was over 0.04 eV lower with no O–O or metal–metal bond. A wider search can still find lower ones. A sputtered or ALD film isn't made so, and its structure may differ.", "known_errors": "At three sites in r²SCAN with a whole hole, a 3×3×3 mesh in place of the four k-points changed the cross-section by 1% on average, and moved the edge and peaks by at most 0.1 eV, though a faint peak can come or go. No larger cell was tried, and no second code has repeated a spectrum.", "lab_check": "Six measured peaks of crystalline β-Ga₂O₃, In₂O₃ and Mg(OH)₂ were compared with our nearest ones. On the scale that we had fixed beforehand, from the highest peaks of ZnO and MgO, r²SCAN's with a whole hole were 1.0 eV off on average, or 30% of the peaks' spacing, which misses our bar of 15%. That matched different peaks of MgO, so after seeing the spectra we set the scale here on ZnO alone. On it the miss is 0.5 eV (15%) with a whole hole in either functional, which is no fresh test. Half a hole does as well on the oxides, but gives no separate first peak in the hydroxide. The heights weren't checked, and we found no measured spectrum of a film like these or of a defect.", "series": "O K edges: oxygen vacancies in amorphous In–Ga–Zn oxide (In:Ga:Zn = 2:3:1)", "cell": {"name": "cell 7, site 93", "atoms_with_no_defect": "In24 Ga36 Zn12 O102", "side_Å": 12.98, "film's_density_g/cm³": 5.81}, "charge": "0", "metals_about_the_vacant_site_in_the_perfect_film": "In3", "atoms_within_4_Å_of_the_defect_or_described_below,_by_their_numbers_in_this_cell,_xyz_in_Å": "the vacant site: 0.00 0.00 0.00; In 10: 1.08 0.95 -0.06; In 0: 0.62 -1.65 -1.11; In 3: -2.10 0.06 -0.69; O 128: -1.12 -1.08 -2.20; O 146: -2.29 -1.13 0.96; O 165: 2.05 1.09 1.76; O 142: 2.64 0.35 -1.40; O 166: 0.18 -1.67 2.49; O 118: -2.25 2.02 0.02; O 141: 0.57 2.99 -0.50; Ga 58: -1.20 -2.47 1.54; O 150: -0.52 -3.14 -0.03; Zn 69: 1.10 0.00 3.08; O 102: 2.43 -2.26 -0.17; O 81: 0.53 1.48 -3.08; Ga 56: -1.26 3.26 -0.84; O 169: -1.77 1.76 2.92", "O": "atom 128", "is": "the most changed O within 4 Å", "neighbours_(and_how_many_O_each_metal_has)": "Ga at 1.83 Å (4 O), In at 2.12 Å (4 O), In at 2.13 Å (4 O)", "from_the_defect_Å": 2.69, "in_the_perfect_film": "Ga at 1.81 Å (4 O), In at 2.11 Å (5 O), In at 2.18 Å (5 O)", "moved_from_there_Å": 0.11, "initial-state_shift_in_r²SCAN_eV": 0.1, "of_which_the_change_from_the_perfect_film_eV": 0.46, "absorption_in_the_perfect_film": {"cross-section_in_Mb_at_every_0.5_eV_from_528_eV": {"r²SCAN, whole hole": "0.00 0.00 0.00 0.00 0.00 0.01 0.03 0.08 0.24 0.54 0.85 1.02 0.95 0.83 0.76 0.71 0.73 0.77 0.78 0.80 0.75 0.73 0.70 0.60 0.54 0.49 0.43 0.40 0.38 0.34 0.35 0.37 0.35 0.31 0.30 0.33 0.35 0.40 0.43 0.41 0.40", "r²SCAN, half a hole": "0.00 0.00 0.00 0.00 0.01 0.02 0.05 0.13 0.26 0.45 0.72 0.96 0.94 0.77 0.73 0.82 0.86 0.86 0.93 0.94 0.93 0.98 0.92 0.79 0.74 0.64 0.57 0.53 0.46 0.45 0.47 0.44 0.38 0.35 0.36 0.37 0.41 0.46 0.46 0.44 0.47", "LAK, whole hole": "0.00 0.00 0.00 0.00 0.00 0.01 0.03 0.09 0.27 0.56 0.83 0.98 0.93 0.85 0.76 0.69 0.72 0.75 0.73 0.74 0.70 0.68 0.65 0.57 0.52 0.47 0.42 0.40 0.37 0.33 0.34 0.36 0.34 0.30 0.30 0.33 0.36 0.40 0.41 0.39 0.39"}, "peaks_in_eV_(and_Mb)": {"r²SCAN, whole hole": "533.5 (1.02), 537.4 (0.80), 543.6 (0.37)", "r²SCAN, half a hole": "533.7 (0.99), 538.6 (0.99)", "LAK, whole hole": "533.6 (0.98), 536.4 (0.75), 543.5 (0.36)"}, "edge_eV": {"r²SCAN, whole hole": 532.02, "r²SCAN, half a hole": 531.97, "LAK, whole hole": 531.96}, "mean_energy_eV": {"r²SCAN, whole hole": 538.55, "r²SCAN, half a hole": 538.83, "LAK, whole hole": 538.52}}, "absorption_with_the_defect": {"cross-section_in_Mb_at_every_0.5_eV_from_528_eV": {"r²SCAN, whole hole": "0.00 0.00 0.00 0.00 0.00 0.02 0.14 0.40 0.53 0.47 0.56 0.70 0.78 0.87 0.86 0.81 0.84 0.87 0.80 0.70 0.64 0.62 0.65 0.60 0.53 0.46 0.41 0.40 0.39 0.35 0.32 0.35 0.36 0.33 0.31 0.34 0.35 0.34 0.35 0.36 0.36", "r²SCAN, half a hole": "0.00 0.00 0.00 0.00 0.02 0.08 0.25 0.51 0.53 0.47 0.51 0.62 0.74 0.80 0.83 0.91 1.03 1.04 0.97 0.90 0.85 0.84 0.84 0.76 0.67 0.59 0.53 0.52 0.47 0.43 0.44 0.44 0.39 0.36 0.39 0.39 0.38 0.39 0.38 0.38 0.41", "LAK, whole hole": "0.00 0.00 0.00 0.00 0.00 0.03 0.17 0.42 0.51 0.45 0.56 0.69 0.79 0.89 0.85 0.80 0.84 0.83 0.73 0.65 0.60 0.59 0.60 0.56 0.50 0.44 0.39 0.39 0.39 0.35 0.32 0.35 0.35 0.32 0.31 0.35 0.35 0.34 0.34 0.34 0.35"}, "peaks_in_eV_(and_Mb)": {"r²SCAN, whole hole": "531.9 (0.53), 534.7 (0.88), 536.4 (0.87), 543.8 (0.36)", "r²SCAN, half a hole": "531.8 (0.56), 536.3 (1.05)", "LAK, whole hole": "531.9 (0.51), 534.6 (0.90), 536.2 (0.85), 543.8 (0.36)"}, "edge_eV": {"r²SCAN, whole hole": 531.23, "r²SCAN, half a hole": 531.01, "LAK, whole hole": 531.17}, "mean_energy_eV": {"r²SCAN, whole hole": 538.35, "r²SCAN, half a hole": 538.51, "LAK, whole hole": 538.31}}, "change_from_the_perfect_film_eV": {"edge": {"r²SCAN, whole hole": -0.78, "r²SCAN, half a hole": -0.96, "LAK, whole hole": -0.79}, "mean energy": {"r²SCAN, whole hole": -0.2, "r²SCAN, half a hole": -0.32, "LAK, whole hole": -0.21}}, "run_times": ["r²SCAN ground state, with core levels and field gradients, in VASP, 2 runs (173 to 174 atoms): 619 to 748 s each on 16 vCPUs (AMD EPYC, Intel Xeon).", "r²SCAN single point with a core hole, and its absorption at that density, in VASP, 2 runs (173 to 174 atoms): 2,525 to 2,889 s each on 16 vCPUs (AMD EPYC, Intel Xeon).", "r²SCAN single point with half a core hole, and its absorption at that density, in VASP, 2 runs (173 to 174 atoms): 2,273 to 2,609 s each on 16 vCPUs (AMD EPYC, Intel Xeon).", "LAK single point with a core hole, and its absorption at that density, in VASP, 2 runs (173 to 174 atoms): 2,242 to 2,405 s each on 16 vCPUs (AMD EPYC, Intel Xeon).", "LAK ground state, with core levels and field gradients, in VASP, 2 runs (173 to 174 atoms): 850 to 1,134 s each on 16 vCPUs (AMD EPYC, Intel Xeon)."]}